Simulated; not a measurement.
{"formula": "UPSe", "space_group": "P4/nmm", "property": "optical response and colour of a metal", "method": {"name": "r²SCAN", "program": "dft", "known_error": "In our tests on 21 metals, its reflectance near 633 nm missed the measured one by 4 percentage points in the median, but by 19 to 28 in copper, TiN and AuAl₂, and in an earlier test by 38 in VN."}, "notes": ["The spectrum is that of independent particles, without local fields or spin–orbit coupling. The free electrons' damping isn't calculated, but taken as 0.1 eV. The transitions between bands are smeared by 0.1 eV, and their lifetimes, which would smooth peaks and dips, are left out.", "A reflectance is a flat surface's at normal incidence, and the colour is that of its mirror reflection in daylight. They and ε are means over polarisations. The film is free-standing and has that mean ε, and the sunlight is AM1.5G. The sphere is far smaller than the wavelength, and a value for a range is a mean over photon energy. The dip is the lowest clear local minimum from 390 to 750 nm, and its place is only rough.", "These are the figures of the magnetic order that is given, and can change much with that order. The plasma energy and colour can be far off if the moments are false. Correlation, which makes the electrons of a narrow f band heavier, is left out, so the real plasma energies are probably lower. r²SCAN misplaces the f levels of uranium, so the transitions from or to them are unreliable.", "The lowest plasmon is taken as the first energy at which ε₁ rises through zero with an ε₂ under 2, or under 5 if that zero is sharp. The strongest peak of energy loss can lie far higher. Over 8 eV ε₁ often grazes zero, so the plasmon can be many eV wide, and another zero could have counted. Its energy hasn't been tested against measurement.", "The remaining notes are on the crystal's structure and ground state.", "A partly filled 5f shell has several states in r²SCAN, and a calculation can end in one that is up to 0.1 eV per atom above the lowest, with another gap and another ranking of the magnetic orders. In our tests, r²SCAN's volumes for metals with moments on uranium ran from 4% too small to 7% too large.", "DFT can miss strong correlation in the 5f bands of uranium, so the real states at the Fermi level may be quite different.", "r²SCAN can give a metal moments that are too large, or that the real one lacks, and can choose the wrong order."], "caution": "The crystal's structure or ground state is in some doubt; see the notes after the results.", "values": {"unscreened_plasma_energy_of_free_electrons_eV": 3.71, "least_unscreened_plasma_energy_over_polarisations_eV": 0.41, "polarisation_of_plasmon_and_onset": "across c", "lowest_plasmon_eV": 17.96, "interband_onset_eV": null, "reflectance_percent": {"450 nm": 31, "550 nm": 30, "633 nm": 38, "650 nm": 39}, "permittivity_at_633_nm": {"ε1": 2.7, "ε2": 6.3}, "dip_in_reflectance": {"wavelength_nm": 510, "reflectance_percent": 29}, "interband_ε2": {"0.5 eV": 25, "0.75 eV": 19, "1 eV": 23, "1.25 eV": 15, "1.5 eV": 12, "2 eV": 6.1, "3 eV": 9.1, "5 eV": 10}, "colour_CIELAB": {"L*": 63, "a*": 9, "b*": 1, "C*": 9}, "sunlight_absorbed_by_an_opaque_piece_percent": 55, "daylight_through_a_10_nm_film_percent": 57, "width_of_hyperbolic_range_eV": 0.04, "absorption_of_a_small_sphere_in_water_um2_per_um3": {"400 to 700 nm": 15, "700 to 1350 nm": 6.6}, "mean_interband_ε2_from_800_to_2500_nm": 19}, "structure": {"origin_choice": 2, "cell": {"a": 3.898, "c": 8.596}, "sites": [["U", "2c", 0.25, 0.25, 0.2552], ["P", "2a", 0.75, 0.25, 0], ["Se", "2c", 0.25, 0.25, 0.6297]], "relaxed_in": "r²SCAN", "starting_structure": "a measured one from the Crystallography Open Database"}, "ground_state": {"method": "r²SCAN", "program": "dft", "energy_above_hull_meV_per_atom": 0, "magnetic_order": "ferromagnetic", "kind_of_order_is_decided_in_this_method": false}, "notes_on_the_results": {"notes": ["The free electrons' plasma energy is 3.71 eV (4.5 across c and 0.4 along c). The plasmon is given for light polarised across c, where the crystal conducts best. That polarisation's ε₁ first rises through zero at 2.14 eV, but with an ε₂ of 6.2 that is too damped to count as a plasmon. The lowest zero that is sharp, or has little loss, is the plasmon at 17.96 eV.", "Up to 8 eV, the mean ε₂ of the transitions between bands has a local peak of 12 at 4.6 eV. For light polarised across c, the ε₂ of the transitions between bands is already over 1 at 0.3 eV, the lowest energy that is looked at, so no onset is given. A clear window, in which it stays under 1 just above the plasmon, is looked for only where the plasmon lies under 5 eV.", "At 633 nm, by axis, ε is −1.4 + 7.5i across c and 11 + 3.9i along c. Depending on the polarisation, it reflects 42% across c and 30% along c, a contrast of 12 points.", "Between 0.5 and 5 eV, a small sphere of it in water absorbs with its most prominent peak at 2.12 eV, where its cross-section for each volume is 20 μm² per μm³ and ε is −0.27 + 6.4i for the polarisation that absorbs most. By 5 eV that cross-section has risen further, to 41. The sphere's plasmon needs ε₁ near −3.5 and a small ε₂.", "From 0.3 eV, the lowest energy that is looked at, to 2.14 eV, ε₁ is negative for one polarisation and positive for another, and that is the widest of several such stretches. But to count as hyperbolic it has to be larger in size than ε₂ in both, and no such range is 0.05 eV wide. Within that stretch it comes nearest at 0.30 eV, where ε is −183 + 104i across c and 32 + 24i along c.", "The remaining notes are on the crystal's structure and ground state.", "The ground state's moments on uranium are the spins alone, without the orbital moments that spin–orbit coupling brings. The real moments on uranium, and their order, may be quite different, and in many such metals they vanish.", "The magnetic order is undecided, since the lowest states are too close to rank with confidence."]}, "run_times": {"this_property": ["r²SCAN single point with independent-particle optics (6 atoms, 648 k-points, 62 empty bands, spin-polarised): 42 min on 4 vCPUs (AMD EPYC)."]}}